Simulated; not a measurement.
{"formula": "Ca3Ni7B2", "space_group": "R-3m", "property": "shifts of the vibrations at Γ with pressure", "method": {"name": "harmonic modes at Γ, from force constants by perturbation theory in r²SCAN, in cells with 2% less and more volume, with the shape and atoms relaxed", "program": "The DFT code, with our own scripts for the modes and their slopes", "known_error": "In our only test on a metal, Sb, the slope was nearly twice the measured one, while in 14 insulators without moments, half of 62 measured slopes, all under 10 cm⁻¹ per GPa, were met within 0.4."}, "notes": ["A Grüneisen parameter is −d ln ν/d ln V, and a slope is that times the frequency over the bulk modulus, both at zero pressure and 0 K.", "In our tests, two codes' Grüneisen parameters differed by up to 0.15 for lines above 170 cm⁻¹, and mostly by up to 0.4 for those from 90 to 150, and none under 90 was compared. For a line near 90 cm⁻¹ that pressure softens fast, they were −5.9 and −4.4.", "In our tests on 20 non-magnetic metals in r²SCAN, 1.5 times the k-points along each axis changed the highest line's Grüneisen parameter by 3% or less in 18, and by 10 and 14% in the other two.", "The k-points can move a metal's low modes far: in our tests a denser mesh raised one by half in one metal, and made a large imaginary one real in another."], "caution": "Some of these results are doubtful; see the notes after them.", "values": {"highest_mode_slope_cm-1_per_GPa": 5.9, "highest_mode_gruneisen_parameter": 1.09, "least_gruneisen_parameter_of_modes_from_50_cm-1": 0.38, "modes": [{"frequency_cm-1": 113, "symmetry": "Eu", "allowed_in": "infrared", "gruneisen_parameter": 2.3, "slope_cm-1_per_GPa": 2.2, "kinetic_energy_and_motion": "Ca 54%, Ni 44%"}, {"frequency_cm-1": 145, "symmetry": "Eg", "allowed_in": "Raman", "gruneisen_parameter": 0.9, "slope_cm-1_per_GPa": 1.1, "kinetic_energy_and_motion": "Ni 97%"}, {"frequency_cm-1": 165, "symmetry": "A2u", "allowed_in": "infrared", "gruneisen_parameter": 1.9, "slope_cm-1_per_GPa": 2.7, "kinetic_energy_and_motion": "Ca 68%, Ni 31%"}, {"frequency_cm-1": 171, "symmetry": "Eu", "allowed_in": "infrared", "gruneisen_parameter": 1.78, "slope_cm-1_per_GPa": 2.7, "kinetic_energy_and_motion": "Ni 66%, Ca 34%"}, {"frequency_cm-1": 180, "symmetry": "Eg", "allowed_in": "Raman", "gruneisen_parameter": 0.38, "slope_cm-1_per_GPa": 0.6, "kinetic_energy_and_motion": "Ni 95%"}, {"frequency_cm-1": 182, "symmetry": "A1u", "allowed_in": "neither Raman nor infrared", "gruneisen_parameter": 0.57, "slope_cm-1_per_GPa": 0.9, "kinetic_energy_and_motion": "Ni 100%"}, {"frequency_cm-1": 184, "symmetry": "Eu", "allowed_in": "infrared", "gruneisen_parameter": 1.92, "slope_cm-1_per_GPa": 3.1, "kinetic_energy_and_motion": "Ni 60%, Ca 37%"}, {"frequency_cm-1": 191, "symmetry": "A2g", "allowed_in": "neither Raman nor infrared", "gruneisen_parameter": 0.57, "slope_cm-1_per_GPa": 1.0, "kinetic_energy_and_motion": "Ni 100%"}, {"frequency_cm-1": 191, "symmetry": "A1g", "allowed_in": "Raman", "gruneisen_parameter": 1.56, "slope_cm-1_per_GPa": 2.6, "kinetic_energy_and_motion": "Ca 86%"}, {"frequency_cm-1": 201, "symmetry": "Eu", "allowed_in": "infrared", "gruneisen_parameter": 1.38, "slope_cm-1_per_GPa": 2.4, "kinetic_energy_and_motion": "Ni 98%"}, {"frequency_cm-1": 204, "symmetry": "A2u", "allowed_in": "infrared", "gruneisen_parameter": 3.01, "slope_cm-1_per_GPa": 5.4, "kinetic_energy_and_motion": "Ni 89%"}, {"frequency_cm-1": 222, "symmetry": "Eg", "allowed_in": "Raman", "gruneisen_parameter": 1.23, "slope_cm-1_per_GPa": 2.4, "kinetic_energy_and_motion": "Ni 56%, Ca 44%"}, {"frequency_cm-1": 225, "symmetry": "A1g", "allowed_in": "Raman", "gruneisen_parameter": 1.07, "slope_cm-1_per_GPa": 2.1, "kinetic_energy_and_motion": "Ni 94%"}, {"frequency_cm-1": 232, "symmetry": "A1g", "allowed_in": "Raman", "gruneisen_parameter": 2.0, "slope_cm-1_per_GPa": 4.1, "kinetic_energy_and_motion": "Ni 83%"}, {"frequency_cm-1": 239, "symmetry": "Eg", "allowed_in": "Raman", "gruneisen_parameter": 1.62, "slope_cm-1_per_GPa": 3.4, "kinetic_energy_and_motion": "Ca 53%, Ni 47%"}, {"frequency_cm-1": 243, "symmetry": "Eu", "allowed_in": "infrared", "gruneisen_parameter": 1.39, "slope_cm-1_per_GPa": 3.0, "kinetic_energy_and_motion": "Ca 52%, Ni 47%"}, {"frequency_cm-1": 261, "symmetry": "A2u", "allowed_in": "infrared", "gruneisen_parameter": 0.99, "slope_cm-1_per_GPa": 2.3, "kinetic_energy_and_motion": "Ca 99%"}, {"frequency_cm-1": 293, "symmetry": "A2u", "allowed_in": "infrared", "gruneisen_parameter": 1.75, "slope_cm-1_per_GPa": 4.5, "kinetic_energy_and_motion": "Ni 99%"}, {"frequency_cm-1": 502, "symmetry": "Eu", "allowed_in": "infrared", "gruneisen_parameter": 0.87, "slope_cm-1_per_GPa": 3.8, "kinetic_energy_and_motion": "B 90%; stretches Ni–B"}, {"frequency_cm-1": 548, "symmetry": "Eg", "allowed_in": "Raman", "gruneisen_parameter": 0.78, "slope_cm-1_per_GPa": 3.8, "kinetic_energy_and_motion": "B 96%; stretches Ni–B"}, {"frequency_cm-1": 600, "symmetry": "A1g", "allowed_in": "Raman", "gruneisen_parameter": 1.17, "slope_cm-1_per_GPa": 6.1, "kinetic_energy_and_motion": "B 90%; stretches Ni–B"}, {"frequency_cm-1": 617, "symmetry": "A2u", "allowed_in": "infrared", "gruneisen_parameter": 1.09, "slope_cm-1_per_GPa": 5.9, "kinetic_energy_and_motion": "B 94%; stretches Ni–B"}], "bulk_modulus_GPa": 114, "percent_change_of_axes_for_1_percent_of_volume": {"a": 0.34, "c": 0.31}}, "structure": {"cell": {"a": 5.101, "c": 21.094}, "sites": [["Ca", "3a", 0, 0, 0], ["Ca", "6c", 0, 0, 0.1451], ["Ni", "3b", 0, 0, 0.5], ["Ni", "18h", 0.1624, 0.8376, 0.3979], ["B", "6c", 0, 0, 0.3304]], "relaxed_in": "r²SCAN", "starting_structure": "a measured one from the Crystallography Open Database"}, "ground_state": {"method": "r²SCAN", "program": "dft", "energy_above_hull_meV_per_atom": 0, "magnetic_order": "none"}, "notes_on_the_results": {"notes": ["If it's really a metal, free electrons largely hide the infrared lines.", "A separate calculation of its harmonic spectrum, by frozen waves, found no imaginary mode at its own wavevectors."]}, "run_times": {"this_property": ["r²SCAN relaxation in a fixed cell, 5 runs (12 atoms, 675 k-points): from 9 s (2 steps) to 17 s (3 steps) on 16 vCPUs (AMD EPYC), summing to 69 s.", "r²SCAN DFPT Γ-point phonons with their ground state, 3 runs (12 atoms, 675 k-points): 40 min each on 16 vCPUs (AMD EPYC), summing to 2.0 h.", "Together these used 32 vCPU-hours."]}}